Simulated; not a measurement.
{"formula": "CaMn3(CO3)4", "space_group": "R32", "property": "piezoelectric response", "method": {"name": "r²SCAN+U (U = 1.7 eV on Mn), from the Berry phases and stresses of strained cells, the Born charges and the vibrations at Γ, at 0 K", "program": "dft", "known_error": "In our tests of r²SCAN on three crystals like wurtzite, d₃₃ was 2 to 20% from the measured one, and a soft crystal's coefficients, or those whose electrons' and atoms' parts largely cancel, can be much further off; none of those tests was on a magnet."}, "notes": ["The remaining notes are on the crystal's structure and ground state.", "In our tests on oxides of divalent Mn or Ni, the gap in r²SCAN with a U was mostly too narrow, by up to 1.8 eV.", "r²SCAN+U can choose the wrong magnetic order, or give one to a crystal that really has none."], "caution": "Some of these results are doubtful; see the notes after them.", "structure": {"cell": {"a": 9.734, "c": 8.09}, "sites": [["Ca", "3a", 0, 0, 0], ["Mn", "9d", 0.534, 0, 0], ["C", "3b", 0, 0, 0.5], ["C", "9e", 0.4629, 0, 0.5], ["O", "9e", 0.5949, 0, 0.5], ["O", "9e", 0.868, 0, 0.5], ["O", "18f", -0.0008, 0.2003, 0.8244]], "relaxed_in": "r²SCAN+U (U = 1.7 eV on Mn)", "starting_structure": "a calculated one from the Alexandria database"}, "values": {"largest_longitudinal_e_C_per_m2": null, "largest_longitudinal_d_pC_per_N": null, "largest_shear_d_pC_per_N": null, "size_of_hydrostatic_d_pC_per_N": null, "largest_longitudinal_g_mV_m_per_N": null, "largest_thickness_coupling_k2_percent": null, "largest_shear_thickness_coupling_k2_percent": null, "largest_clamped_film_e31f_C_per_m2": null, "largest_harvesting_figure_GPa": null, "e_C_per_m2": null, "d_pC_per_N": null}, "ground_state": {"method": "r²SCAN+U", "program": "dft", "energy_above_hull_meV_per_atom": 15, "magnetic_order": "antiferromagnetic"}, "notes_on_the_results": {"notes": ["No reliable coefficients were found. The lowest vibration at Γ has a frequency of 29i cm⁻¹, which is within its error of zero, so the calculation can't tell whether the crystal would distort. That vibration's kinetic energy is 69% O, 16% Ca and 15% Mn."]}, "run_times": {"this_property": ["r²SCAN+U finite-difference Γ-point phonons with their ground state (40 atoms, 20 k-points, spin-polarised): 20 min on 16 vCPUs (Intel Xeon).", "r²SCAN+U single point with Berry-phase polarisation, 61 runs (40 atoms, 36 k-points, spin-polarised): 9 to 66 s each on 16 vCPUs, summing to 38 min.", "HSE06 single point (40 atoms, 6 k-points, spin-polarised): 29 s on 16 vCPUs (AMD EPYC).", "HSE06 DFPT permittivity and Born charges with their ground state (40 atoms, 6 k-points, further k-points of its own for the field's response, spin-polarised): 4.5 min on 32 vCPUs (Intel Xeon).", "Together these used 18 vCPU-hours."]}}